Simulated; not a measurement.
{"formula": "Sc3FeRu2", "space_group": "P4/mmm", "property": "altermagnetism and spin splitting", "method": {"name": "r²SCAN", "program": "dft", "known_error": "Its classing of a given order agreed with a second analysis for all 137 antiferromagnets in our tests, so it is as sure as the calculated order and structure."}, "notes": ["The remaining notes are on the crystal's structure and ground state.", "r²SCAN puts the magnetic metals Cr, Fe and Co too low in energy beside many of their compounds, so one that has been made can seem unstable, most of all where that element is among its competing phases.", "r²SCAN can give a metal moments that are too large, or that the real one lacks, and can choose the wrong order."], "structure": {"cell": {"a": 3.276, "c": 9.3}, "sites": [["Sc", "1a", 0, 0, 0], ["Sc", "2g", 0, 0, 0.33], ["Fe", "1d", 0.5, 0.5, 0.5], ["Ru", "2h", 0.5, 0.5, 0.1768]], "relaxed_in": "r²SCAN", "starting_structure": "a calculated one from the Alexandria database"}, "values": {"is_altermagnet": false, "largest_spin_moment_within_a_sphere_μB": 2.78}, "ground_state": {"method": "r²SCAN", "program": "dft", "energy_above_hull_meV_per_atom": 90, "magnetic_order": "antiferromagnetic"}, "notes_on_the_results": {"notes": ["In the calculated order, spins are parallel out to 9.27 Å, and opposed in all of the Fe–Fe pairs at 9.30 Å and in none at 9.83 Å. The real crystal's pattern can be another.", "It isn't an altermagnet, since a translation takes one spin's atoms to the other's, which makes the two spins' bands the same at every k-point. None of the orders that were searched is one."]}}